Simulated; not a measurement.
{"formula": "Ta6W5Ge", "space_group": "Immm", "property": "orbital make-up of the electronic states", "method": {"name": "r²SCAN, with Löwdin's projections of the states", "program": "our DFT code", "known_error": "In our tests on 61 crystals, our DFT code and VASP agreed within 0.05 eV on a centre and 1 point on a share nine times in ten, but another choice of orbitals often changes a share by 10 to 60% of itself, and typically moves a centre by 0.1 eV, or by 0.3 for an early metal's d and 0.7 for a metal's p."}, "notes": ["Our DFT code projects the states on free atoms' orbitals, made orthogonal by Löwdin's method, and our own script averages over energy, so counts and shares are approximate.", "A shell's centre is the mean energy of the middle 80% of its filled states, over all its element's atoms, and its marks are the means around their 10% and 90% points. Its count includes its share of the bonds, so a formally empty shell has one too.", "Energies are from the Fermi level, and states are counted down to −17 eV. A shell may have gaps between its marks, so its centre is a mean and needn't be a level. Weight in a distant band can pull a mark far out, and the centre too.", "Densities of states are of both spins, and are converged to about 5%, except beside narrow peaks and in dips. Those at the Fermi level are averaged over about 0.1 eV, so beside a steep edge they take in its tail.", "The rest of the states lies in shells that aren't named, such as most elements' outer s, or in no orbital, as between the atoms. Most metals' empty p shells aren't projected on, so their neighbours' counts and shares take in part of that weight.", "These states are calculated without spin–orbit coupling, which would split Ta 5d and W 5d."], "structure": {"cell": {"a": 4.558, "b": 6.452, "c": 13.693}, "sites": [["Ta", "4g", 0, 0.2436, 0], ["Ta", "8l", 0, 0.2514, 0.3323], ["W", "2b", 0, 0.5, 0.5], ["W", "4i", 0, 0, 0.1678], ["W", "4j", 0.5, 0, 0.3379], ["Ge", "2c", 0.5, 0.5, 0]], "relaxed_in": "r²SCAN", "starting_structure": "a calculated one from the Alexandria database"}, "values": {"filled_shells": {"Ta 5d": {"electrons_per_atom": 4.0, "centre_eV": -2.31, "lower_mark_eV": -4.7, "upper_mark_eV": -0.6}, "W 5d": {"electrons_per_atom": 5.0, "centre_eV": -2.13, "lower_mark_eV": -4.3, "upper_mark_eV": -0.6}, "Ge 4s": {"electrons_per_atom": 1.3, "centre_eV": -9.66, "lower_mark_eV": -10.5, "upper_mark_eV": -4.0}, "Ge 4p": {"electrons_per_atom": 3.0, "centre_eV": -3.95, "lower_mark_eV": -6.2, "upper_mark_eV": -1.2}}, "states_at_the_fermi_level_per_eV_per_atom": 0.54, "mean_states_per_eV_per_atom_in_ranges_from_the_fermi_level": {"−1.5 to 0 eV": 1.05, "−0.3 to 0 eV": 0.73, "0 to 0.3 eV": 0.41, "0 to 1.5 eV": 0.41}, "shares_at_the_fermi_level_percent": {"Ta 5d": 38, "W 5d": 37, "Ge 4p": 4, "Ge 4s": 1, "the rest": 20}, "states_at_the_fermi_level_per_eV_per_atom_of_its_element": {"Ta 5d": 0.41, "W 5d": 0.48, "Ge 4s": 0.041, "Ge 4p": 0.27}}, "ground_state": {"method": "r²SCAN", "program": "our DFT code", "energy_above_hull_meV_per_atom": 87, "magnetic_order": "none"}, "notes_on_the_results": {"notes": ["Within 1.5 eV of the Fermi level the density of states, per eV and atom and averaged over about 0.1 eV, is highest (1.33) at the lower end of that range. Within 1.5 eV of the Fermi level it is lowest (0.25) at +0.45 eV."]}, "run_times": {"this_property": ["Our DFT code, r²SCAN single point with density of states (12 atoms, 8×8×8 k-mesh, 15×15×15 k-mesh for the density of states): 43 s on 16 vCPUs (AMD EPYC)."]}}